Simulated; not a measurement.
{"formula": "LaP5", "space_group": "P2_1/m", "property": "lattice thermal conductivity", "of": {"temperature_K": 300}, "method": {"name": "the phonons' Boltzmann equation with three-phonon, four-phonon and isotope scattering, and wave-like tunnelling between branches, on forces from r²SCAN", "program": "The DFT code, phono3py 4.13 and FourPhonon 1.3, with our own scripts for the force constants", "known_error": "In our test of r²SCAN near 300 K on 44 crystals that are bonded in three dimensions, it lay typically 13% above single crystals' measured values and 50% above polycrystals', and one in ten was off by a factor of 2."}, "notes": ["The conductivity is a mean over directions, for the perfect lattice as it is at 0 K, whether or not that survives to this temperature.", "The force constants were fitted to the forces in 70 randomly displaced supercells, with Born charges found by perturbation theory with r²SCAN.", "The strongest bonds set the cubic forces' share, which says little of a loosely held atom.", "The carriers' medians are weighted by the heat that each mode carries, and that of the free path needn't be the product of the other two. These medians follow whichever modes still carry the heat, so more scattering can raise them.", "The carriers' speed along a direction is only its part that way, and the figures that name no direction are of the mean.", "Branches are counted from the lowest at each wavevector.", "The phonons' mesh has 275 wavevectors, and a listed mode's share of the heat is that of all its equivalent wavevectors together. The modes nearest Γ also stand for the longer waves that the mesh misses, so their shares, and those of the lowest frequencies, depend on the mesh.", "Tunnelling between branches is in the conductivity, and is left out of the shares of the heat and of the medians.", "An element's sites are numbered in the order in which the structure lists them.", "Wavevectors q are in the reciprocal axes of the conventional cell."], "caution": "The crystal's structure or ground state is in some doubt; see the notes after the results.", "structure": {"cell": {"a": 5.575, "b": 9.707, "c": 10.023, "beta": 104.26}, "sites": [["La", "2e", 0.1183, 0.25, 0.473], ["La", "2e", 0.1465, 0.25, 0.9951], ["P", "2e", 0.5623, 0.25, 0.344], ["P", "2e", 0.588, 0.25, 0.8557], ["P", "4f", 0.0848, 0.5337, 0.842], ["P", "4f", 0.1293, 0.5409, 0.361], ["P", "4f", 0.444, 0.5846, 0.8089], ["P", "4f", 0.4719, 0.5933, 0.3095]], "relaxed_in": "r²SCAN", "starting_structure": "a calculated one from the Materials Project"}, "values": {"conductivity_W_per_m_K": 2.5, "conductivity_by_axis_W_per_m_K": {"a": 2.8, "b": 3.4, "c": 1.7}, "principal_conductivities_W_per_m_K": [1.0, 3.1, 3.4], "isotopically_pure_conductivity_W_per_m_K": 2.5, "conductivity_in_100_nm_grains_W_per_m_K": 1.9, "conductivity_by_axis_within_one_100_nm_grain_W_per_m_K": {"a": 2.0, "b": 2.7, "c": 1.2}, "frequency_below_which_heat_is_carried_in_100_nm_grains_cm-1": {"50%": 67, "90%": 171}, "percent_of_heat_by_the_lowest_three_branches_in_100_nm_grains": 33, "lattice_thermal_diffusivity_mm2_per_s": 1.5, "isochoric_heat_capacity_MJ_per_m3_K": 1.63, "heat_carriers": {"median_free_path_nm": 23, "median_speed_km_per_s": 2.5, "median_lifetime_ps": 8.5, "percent_of_heat_capacity_that_carries_half_the_heat": 0.96}, "heat_carriers_along_the_best_direction": {"median_speed_km_per_s": 1.9, "median_lifetime_ps": 6.8, "percent_of_heat_capacity_that_carries_half_the_heat": 1.2}, "heat_carriers_along_the_worst_direction": {"median_speed_km_per_s": 1.2, "median_lifetime_ps": 9.0, "percent_of_heat_capacity_that_carries_half_the_heat": 0.57}, "frequency_below_which_heat_is_carried_cm-1": {"50%": 51, "90%": 148}, "percent_of_heat_by_frequency_cm-1": {"0 to 25": 18, "25 to 50": 31, "50 to 75": 18, "75 to 100": 12, "100 to 125": 5, "125 to 150": 6, "150 to 175": 3, "175 to 200": 1, "200 to 225": 1, "225 to 250": 1, "over 250": 5}, "percent_of_heat_by_branch": {"1": 16, "2": 21, "3": 8, "4": 9, "5": 5, "6": 4, "7 to 72": 36}, "modes_that_carry_the_most_heat": [{"branch": 2, "at": "q = (0, 1/5, 0)", "equivalent_wavevectors": 2, "frequency_cm-1": 23, "speed_km_per_s": 3.3, "lifetime_ps": 67, "percent_of_heat": 3.8}, {"branch": 2, "at": "q = (1/11, 1/5, 0)", "equivalent_wavevectors": 4, "frequency_cm-1": 32, "speed_km_per_s": 3.4, "lifetime_ps": 33, "percent_of_heat": 3.0}, {"branch": 2, "at": "q = (0, 1/5, 1/5)", "equivalent_wavevectors": 4, "frequency_cm-1": 30, "speed_km_per_s": 2.9, "lifetime_ps": 37, "percent_of_heat": 2.5}, {"branch": 2, "at": "q = (0, 0, 1/5)", "equivalent_wavevectors": 2, "frequency_cm-1": 19, "speed_km_per_s": 2.9, "lifetime_ps": 62, "percent_of_heat": 2.5}, {"branch": 2, "at": "q = (1/11, 0, −1/5)", "equivalent_wavevectors": 2, "frequency_cm-1": 26, "speed_km_per_s": 3.2, "lifetime_ps": 48, "percent_of_heat": 2.3}, {"branch": 1, "at": "q = (1/11, 0, −1/5)", "equivalent_wavevectors": 2, "frequency_cm-1": 17, "speed_km_per_s": 3.3, "lifetime_ps": 42, "percent_of_heat": 2.0}, {"branch": 2, "at": "q = (1/11, 0, 0)", "equivalent_wavevectors": 2, "frequency_cm-1": 15, "speed_km_per_s": 2.9, "lifetime_ps": 61, "percent_of_heat": 1.9}, {"branch": 4, "at": "q = (0, 1/5, 0)", "equivalent_wavevectors": 2, "frequency_cm-1": 42, "speed_km_per_s": 5.1, "lifetime_ps": 14, "percent_of_heat": 1.8}], "heat_capacity_weighted_anharmonic_linewidth_percent_of_frequency": 1.6, "cubic_forces_at_classical_thermal_displacements_percent_of_harmonic": 17, "four_phonon_percent_of_heat_carrying_phonons_scattering": 9, "tunnelling_percent_of_conductivity": 8}, "ground_state": {"method": "r²SCAN", "program": "dft", "energy_above_hull_meV_per_atom": 0, "magnetic_order": "none"}, "notes_on_the_results": {"notes": ["The direction of the lowest principal value lies 21° from the normal to a and b.", "The conductivity would be 10% higher without four-phonon scattering, and 1% lower in the relaxation-time approximation.", "Our own correction for the longest sound waves, which phono3py's mesh samples poorly, gives 13% of the conductivity.", "The grains' walls are taken to scatter every phonon. The conductivity in grains includes 0.19 W/(m K) of tunnelling, which was calculated again with the walls' scattering added to the modes' widths. The values by axis within one grain include tunnelling.", "Tunnelling isn't calculated again for the mean values without four-phonon scattering and with one isotope of each element, but is held at 0.19 W/(m K).", "By the fitted force constants, the lowest optical mode at Γ is 35 cm⁻¹, with 56% of its kinetic energy on La (34% on La1 and 22% on La2) and 44% on P (14% on P4 and 13% on P3); and the lowest mode of the waves that double the cell, at q = (0, 0, 1/2), is 20 cm⁻¹, with 58% of its kinetic energy on La (32% on La1 and 26% on La2) and 42% on P (13% on P3 and 11% on P4). Under 40 cm⁻¹ the fit can be off by tens of cm⁻¹, and can hide a weak instability. A mode can be low because its atoms are heavy, so these shares needn't show which atom is held most loosely.", "A separate calculation of its harmonic spectrum, by frozen waves, found no imaginary mode at its own wavevectors.", "The remaining notes are on the crystal's structure and ground state.", "In r²SCAN, a gap as narrow as this crystal's is often half the real one, or less."]}, "run_times": {"this_property": ["Drawing of randomly displaced supercells: 3 s on 4 vCPUs (Intel Xeon).", "r²SCAN single point, 74 runs: from 26 s (72 atoms, 15 k-points) to 2.8 min (120 atoms, 32 k-points) on 16 vCPUs (AMD EPYC), summing to 73 min.", "r²SCAN DFPT permittivity and Born charges with their ground state (24 atoms, 72 k-points, further k-points of its own for the field's response): 3.7 min on 16 vCPUs (AMD EPYC).", "phono3py and FourPhonon, phonon Boltzmann transport with three-phonon scattering and randomly sampled four-phonon processes, after a fit of force constants to given forces (24 atoms, 275 three-phonon q-points): 5.8 min on 16 vCPUs (AMD EPYC).", "Together these used 22 vCPU-hours."]}}